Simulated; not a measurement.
{"formula": "Ti2Pd5Cu", "space_group": "I4/mmm", "property": "plasma frequency and Fermi velocity", "method": {"name": "r²SCAN", "program": "The DFT code and BoltzTraP2 26.3.1", "known_error": "In our tests on 28 metals, its plasma frequencies missed the measured ones by 13% in the median and were mostly too high, most of all in the magnets Fe and FeSn, at 1.7 and 2.6 times the measured."}, "notes": ["BoltzTraP2 interpolated the bands from 1963 irreducible k-points. The sums over the Fermi surface are at 300 K, without spin–orbit coupling. The plasma frequency is Drude's, unscreened. All electrons are taken to have one mean free path λ, which isn't calculated. Correlations that make electrons heavier are left out.", "These are the figures of the magnetic order that is given, and can change much with that order.", "The remaining notes are on the crystal's structure and ground state.", "r²SCAN can give a metal moments that are too large, or that the real one lacks, and can choose the wrong order."], "caution": "The crystal's structure or ground state is in some doubt; see the notes after the results.", "structure": {"cell": {"a": 5.554, "c": 7.528}, "sites": [["Ti", "4c", 0, 0.5, 0], ["Pd", "2a", 0, 0, 0], ["Pd", "8f", 0.25, 0.25, 0.25], ["Cu", "2b", 0, 0, 0.5]], "relaxed_in": "r²SCAN", "starting_structure": "a calculated one from the Alexandria database"}, "values": {"plasma_frequency_eV": 2.86, "rms_fermi_velocity_1e5_m_per_s": 2.68, "resistivity_times_mean_free_path_1e-16_ohm_m2": 18.3, "lowest_plasma_frequency_eV": 2.71, "highest_plasma_frequency_eV": 3.13, "resistivity_times_mean_free_path_along_best_axis_1e-16_ohm_m2": 15.1, "resistivity_times_mean_free_path_along_worst_axis_1e-16_ohm_m2": 20.4}, "ground_state": {"method": "r²SCAN", "program": "dft", "energy_above_hull_meV_per_atom": 73, "magnetic_order": "antiferromagnetic", "kind_of_order_is_decided_in_this_method": false}, "notes_on_the_results": {"notes": ["The plasma frequency is 2.71 eV in the ab plane and 3.13 along c, with a root mean square of 2.86. On their own k-mesh, these sums have 0.63 states per eV and atom at the Fermi level.", "The resistivity times λ is 20.4 × 10⁻¹⁶ Ω m² in the ab plane and 15.1 along c, with a harmonic mean of 18.3.", "The remaining notes are on the crystal's structure and ground state.", "The magnetic order is undecided, since the lowest states are too close to rank with confidence."]}, "run_times": {"this_property": ["r²SCAN single point with band energies, 11 runs (8 atoms, 9×9×9 k-mesh, spin-polarised): from 16 s (bands at 110 k-points) to 32 s (bands at 364 k-points) on 16 vCPUs (AMD EPYC), summing to 4.6 min.", "BoltzTraP2, band interpolation and Boltzmann transport, 4 runs (8 atoms): from 13 s (16 bands, 280 irreducible k-points) to 37 s (16 bands, 1,963 irreducible k-points) on 4 vCPUs (Intel Xeon), summing to 77 s.", "Together these used 78 vCPU-minutes."]}}